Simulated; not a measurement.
{"formula": "Rb4Pu3ZrSe8", "space_group": "R-3m", "property": "magnetic ground state among collinear orders", "method": {"name": "r²SCAN+rVV10", "program": "dft", "known_error": "On compounds of Ce, Yb and the actinides in our tests, it told rightly whether a magnet has a net moment or is an antiferromagnet in 29 of 41, and gave moments to 30 of 43 that have no magnetic order."}, "notes": ["The moments are spins alone, and a site's is that within a sphere whose radius is about 0.4 of its atom's shortest bond.", "A label such as Se1 counts that element's sites, in the structure's order.", "The values with spin–orbit coupling rest on a further run, with no atom moved and the spins started along c. All the others leave it out. A small change in an actinide's spin doesn't show that the coupling matters little.", "The polarisation is averaged over about 0.1 eV.", "A partly filled 5f shell has several states in r²SCAN, and a calculation can end in one that is up to 0.1 eV per atom above the lowest, with another gap and another ranking of the magnetic orders. In our tests, r²SCAN's volumes for metals with moments on plutonium ran from 6% too small to 10% too large.", "The moments on plutonium are the spins alone, without the orbital moment, which opposes the spin and is usually as large or larger. The real moments on plutonium, and their order, may be quite different, and in many such metals they vanish. With five 5f electrons plutonium's real moment is about 1 μB at most, and with six it is zero, so a larger spin here doesn't mean a larger real moment.", "r²SCAN+rVV10 can give a metal moments that are too large, or that the real one lacks, and can choose the wrong order."], "caution": "Some of these results are doubtful; see the notes after them.", "structure": {"cell": {"a": 8.48, "c": 23.595}, "sites": [["Rb", "3a", 0, 0, 0], ["Rb", "9e", 0.5, 0, 0], ["Pu", "9d", 0.5, 0, 0.5], ["Zr", "3b", 0, 0, 0.5], ["Se", "6c", 0, 0, 0.235], ["Se", "18h", 0.1562, 0.8438, 0.565]], "relaxed_in": "r²SCAN+rVV10", "starting_structure": "a calculated one from the Alexandria database"}, "values": {"magnetic_order": "ferromagnetic", "kind_of_order_is_decided_in_this_method": false, "net_moment_μB_per_formula_unit": 16.0, "magnetisation_T": 0.38, "site_moments_μB": {"Pu": 4.98, "Zr": 0.2, "Se1": -0.07, "Se2": -0.05}, "spin_polarisation_at_fermi_level_percent": 100, "whole_band_gap_of_the_insulating_spin_eV": 2.32, "with_spin_orbit": {"sizes_of_spin_moments_μB": {"Pu": 4.75, "Zr": 0.27}, "net_spin_moment_μB_per_formula_unit": 15.55}, "without_it_on_the_same_k_points": {"sizes_of_spin_moments_μB": {"Pu": 4.97, "Zr": 0.2}, "net_spin_moment_μB_per_formula_unit": 16.0}, "list_of_orders": [{"order": "parallel spins", "energy_meV_per_magnetic_atom": 0}, {"order": "spins opposed in none of the Pu–Pu pairs at 4.24 Å and all at 8.24 Å", "energy_meV_per_magnetic_atom": 1.5}, {"order": "spins opposed in 1/3 of the Pu–Pu pairs at 4.24 Å and 5/6 at 8.24 Å", "energy_meV_per_magnetic_atom": 21}, {"order": "spins opposed in 1/3 of the Pu–Pu pairs at 4.24 Å and 2/3 at 8.24 Å", "energy_meV_per_magnetic_atom": 22}]}, "ground_state": {"method": "r²SCAN+rVV10", "program": "dft", "energy_above_hull_meV_per_atom": 12}, "notes_on_the_results": {"notes": ["By their coarse meshes of k-points, the list's energies can be several meV off.", "The magnetic order is undecided, since the lowest states are too close to rank with confidence. One of them has opposed spins and no net moment, and the values are for another.", "This is the lowest state found from six collinear starts. The list's distances and energies, per Pu, are from rougher runs with fewer k-points, on the structure relaxed from parallel spins. With the full k-points, and relaxed only where that promised a gain, the best other state lies 1.4 meV per Pu higher. The list leaves out further states, from +30 up.", "It is a half-metal, with its gap in the minority spin. DFT can miss strong correlation in the 5f bands of plutonium, so the real states at the Fermi level may be quite different.", "Spin–orbit coupling takes the ground state's density of states at the Fermi level from 0.56 to 0.86 per eV per atom. So large a change may come from a sharp peak, and is then unreliable."]}}